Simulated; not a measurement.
{"formula": "C3H9N3O2", "space_group": "P2_12_12_1", "property": "effective masses", "method": {"name": "r²SCAN+rVV10 without spin–orbit coupling or phonons, as the bare bands' conductivity masses, averaged over each edge's carriers at 300 K", "program": "The DFT code and BoltzTraP2 26.3.1"}, "notes": ["A carrier's mass is the harmonic mean over directions.", "The distance to the next band is the least at one k-point, among the states within 0.1 eV of the edge.", "The remaining notes are on the crystal's structure and ground state.", "In a crystal of molecules, the gap in r²SCAN+rVV10 was typically 35 to 45% narrower than by G₀W₀ in our tests."], "caution": "Some of these results are doubtful; see the notes after them.", "values": {"electron_mass_mₑ": 4.6, "electron_masses_by_direction_mₑ": {"along a": 2.3, "along b": 5.5, "along c": 24}, "electron_density_of_states_mass_mₑ": 4.9, "effective_density_of_conduction_states_at_300_K_per_cm3": 2.7e+20, "conduction_bottom_at": "Γ", "distance_to_the_next_conduction_band_eV": 0.0, "hole_mass_mₑ": 5.9, "hole_masses_by_direction_mₑ": {"along a": 2.9, "along c": 10, "along b": 14}, "hole_density_of_states_mass_mₑ": 7.6, "effective_density_of_valence_states_at_300_K_per_cm3": 5.3e+20, "valence_top_at": "Γ", "distance_to_the_next_valence_band_eV": 0.0}, "structure": {"cell": {"a": 6.943, "b": 6.588, "c": 11.7}, "sites": [["C", "4a", 0.0334, -0.0035, 0.4012], ["C", "4a", 0.1078, 0.3294, 0.7791], ["C", "4a", 0.1494, 0.9064, 0.9736], ["H", "4a", 0.0347, 0.5749, 0.2617], ["H", "4a", 0.0567, 1.0099, 0.9255], ["H", "4a", 0.087, 0.8862, 0.0583], ["H", "4a", 0.1476, 0.2735, 0.6927], ["H", "4a", 0.1234, 0.9394, 0.5619], ["H", "4a", 0.1529, 0.7595, 0.9305], ["H", "4a", 0.1813, 0.3965, 0.9937], ["H", "4a", 0.2091, 0.1139, 0.2767], ["H", "4a", 0.2323, 0.3826, 0.1405], ["O", "4a", 0.0669, 0.8138, 0.6931], ["O", "4a", 0.2396, 0.4015, 0.8399], ["N", "4a", 0.075, 0.0629, 0.2968], ["N", "4a", 0.1385, 0.4137, 0.0769], ["N", "4a", 0.1583, 0.0125, 0.4871]], "relaxed_in": "r²SCAN+rVV10", "starting_structure": "a calculated one from the Materials Project"}, "ground_state": {"method": "r²SCAN+rVV10", "program": "dft", "energy_above_hull_meV_per_atom": 83, "magnetic_order": "none"}, "notes_on_the_results": {"on_the_method": {"known_error": "We have no test on crystals of molecules or on bands as narrow as its electrons' and holes', whose masses depend strongly on the functional, and whose real carriers often hop as small polarons."}}, "run_times": {"this_property": ["r²SCAN+rVV10 single point with band energies, 5 runs (68 atoms, 18 k-points): from 29 s (bands at 27 k-points) to 4.2 min (bands at 320 k-points) on 16 vCPUs, summing to 11 min.", "BoltzTraP2, band interpolation and Boltzmann transport (68 atoms, 12 bands, 276 irreducible k-points): 5 s on 4 vCPUs (AMD EPYC).", "Together these used 3.0 vCPU-hours."]}}